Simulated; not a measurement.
{"property": "how strain changes a point defect's energies", "host": "WC-type TaN", "formula": "TaN", "defect": "Fe on a site of Ta", "symbol": "Fe_Ta", "method": "Plane-wave PAW DFT, in a supercell of 96 sites with 5×5×4 k-points, Methfessel–Paxton smearing of 0.2 eV and the defect's own symmetry, at 0 K and without vibrations, dispersion or spin–orbit coupling. It started on that site and was rattled and relaxed, and no other site was searched. PBEsol relaxed the atoms to 0.005 eV/Å without strain, and to 0.01 at each strain of the series. r²SCAN and RPBE each moved the atoms again, without strain. Each method has its own lattice and elastic constants, and its cutoff's middle is 510 eV in PBEsol, 570 eV in r²SCAN and 510 eV in RPBE. Each relaxed cell was searched for lower electronic states of that symmetry. A strained one starts from the unstrained structure and magnetic order, so another form may come lower under strain. Dipoles come from the stress less the perfect supercell's, averaged over the defect's own symmetry.", "known_error": "On about 4×4×4 k-points the main method (PBEsol, or RPBE in Fe, Co and Ni) missed 63 measured volumes of solutes and vacancies in elemental metals by just over 25% of their mean size on average, with every clear sign right, which narrowly fails a mark that was set beforehand. It was worst in iron and for both vacancies that were checked, whose contractions came out about twice the measured ones. No compound was checked. The series' departures from straight lines depend on the k-mesh, and are unsure.", "definitions": "Strain and stress are positive in tension. The conventional cell's a lies along x and its b in the plane of x and y, and tensors are listed as xx, yy, zz, yz, xz and xy. The elastic dipole is minus the formation energy's slope in the strain, with the atoms' chemical potentials fixed. The relaxation volume is that energy's slope in the pressure, where 1 Å³ is 6.24 meV/GPa. It's the crystal's change of volume at a fixed number of sites. An atom's listed neighbours are only its nearest, and may leave out bonds that are over about a tenth longer. Under biaxial strain the crystal is a film on the named plane with a free face, and under uniaxial stress a bar along the named direction with free sides, both by linear elasticity.", "notes": ["In this host the slopes under biaxial strain or uniaxial stress may depend on the k-mesh. In three of eight repeats on a finer k-mesh in non-cubic metals, a single defect's slope under biaxial strain or uniaxial stress moved by 12 to 17%, while its volume held."], "host_crystal": {"space_group": "P-6m2", "a_b_c_Å": {"PBEsol": [2.924, 2.924, 2.871], "r²SCAN": [2.936, 2.936, 2.885], "RPBE": [2.964, 2.964, 2.913]}, "volume_per_atom_Å3": {"PBEsol": 10.63, "r²SCAN": 10.77, "RPBE": 11.08}, "bulk_modulus_GPa": {"PBEsol": 359, "r²SCAN": 356, "RPBE": 319}, "elastic_constants_in_PBEsol_GPa": {"C11": 666, "C12": 216, "C13": 156, "C33": 852, "C44": 254, "C66": 225}}, "structure_in_PBEsol": {"point_group_within_0.04_Å": "-6m2", "in_words": "One Fe has 6 N at 2.27 Å, and lies on a site of Ta, which in the perfect crystal has 6 neighbours at a mean 2.22 Å. The largest moments, in μB, are 2.44 on Fe.", "nearest_atoms_Å": ["Fe 0.00 0.00 0.00", "N 0.00 1.74 -1.46", "N 1.50 -0.87 -1.46", "N -1.50 -0.87 -1.46", "N 0.00 1.74 1.46", "N 1.50 -0.87 1.46", "N -1.50 -0.87 1.46"]}, "change_in_the_cell's_moment_μB": {"PBEsol": 2.7, "r²SCAN": 3.0, "RPBE": 2.9}, "guest's_moment_μB": {"PBEsol": 2.4, "r²SCAN": 2.9, "RPBE": 2.6}, "Bader_charges_and_volumes_in_PBEsol": "Fe +0.67 e and 10.3 Å³; the perfect host's N -1.57 e and 9.6 Å³; the perfect host's Ta +1.57 e and 11.6 Å³", "elastic_dipole_eV": {"PBEsol": [-4.9, -4.9, -12.7, 0.0, 0.0, 0.0], "r²SCAN": [-3.6, -3.6, -11.7, 0.0, 0.0, 0.0], "RPBE": [-3.2, -3.2, -11.0, 0.0, 0.0, 0.0]}, "relaxation_volume_Å3": {"PBEsol": -3.2, "r²SCAN": -2.7, "RPBE": -2.8}, "slopes_of_the_formation_energy": {"meV_per_%_of_biaxial_strain": {"(0 0 1)": {"PBEsol": 52, "r²SCAN": 32, "RPBE": 28}}, "meV_per_%_of_strain_under_uniaxial_stress": {"[1 0 0]": {"PBEsol": 18, "r²SCAN": 11, "RPBE": 10}}}, "agreement_of_the_methods": "Each of the defect's volumes and slopes has 3 methods. Of the 3 that aren't close to zero, they agree on every sign, and their range is a median 46% of the largest size.", "series_in_PBEsol": {"hydrostatic_pressure": {"volume_change_%": [-1.5, 0.0, 1.5], "pressure_GPa": [5.57, 0.0, -5.19], "defect": {"change_in_formation_energy_meV": [-114, 0, 102], "mean_distance_from_Fe_to_its_6_nearest_N_Å": [2.25, 2.266, 2.283]}}, "biaxial_strain_on_(0 0 1)": {"strain_%": [-2.0, -1.0, 0.0, 1.0, 2.0], "stress_GPa": [-17.87, -8.59, 0.0, 7.93, 15.24], "volume_change_per_unit_strain": 1.63, "defect": {"change_in_formation_energy_meV": [-149, -63, 0, 41, 61], "mean_distance_from_Fe_to_its_6_nearest_N_Å": [2.237, 2.251, 2.266, 2.282, 2.298]}}, "uniaxial_stress_along_[1 0 0]": {"strain_%": [-1.0, 0.0, 1.0], "stress_GPa": [-6.01, 0.0, 5.63], "volume_change_per_unit_strain": 0.58, "defect": {"change_in_formation_energy_meV": [-18, 0, 19], "mean_distance_from_Fe_to_its_6_nearest_N_Å": [2.261, 2.266, 2.272]}}}, "run_times": ["PBEsol relaxation, in the DFT code (96 atoms): 142 s on 32 vCPUs (AMD EPYC).", "PBEsol relaxation and search for lower states of the perfect supercell, in the DFT code (96 atoms): 102 s on 32 vCPUs (AMD EPYC).", "PBEsol relaxation and search for lower states, in the DFT code (96 atoms): 590 s on 32 vCPUs (Intel Xeon).", "PBEsol relaxations and searches for lower states under strain of the perfect supercell, in the DFT code, 3 runs (96 atoms): 244 to 500 s each on 32 vCPUs (AMD EPYC).", "PBEsol relaxations and searches for lower states under strain, in the DFT code, 3 runs (96 atoms): 484 to 1,382 s each on 32 vCPUs (AMD EPYC, Intel Xeon).", "r²SCAN relaxation and search for lower states of the perfect supercell, in the DFT code (96 atoms): 177 s on 32 vCPUs (AMD EPYC).", "r²SCAN relaxation and search for lower states, in the DFT code (96 atoms): 503 s on 32 vCPUs (Intel Xeon).", "RPBE relaxation and search for lower states of the perfect supercell, in the DFT code (96 atoms): 99 s on 32 vCPUs (AMD EPYC).", "RPBE relaxation and search for lower states, in the DFT code (96 atoms): 441 s on 32 vCPUs (Intel Xeon)."]}